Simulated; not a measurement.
{"formula": "Fe4Rh15Cu", "space_group": "P4/mmm", "property": "magnetic ground state among collinear orders", "method": {"name": "r²SCAN", "program": "dft", "known_error": "On metals of V to Ni other than oxides and halides in our tests, it told rightly whether a magnet has a net moment or is an antiferromagnet in 82 of 96, made strong magnets' net moments 14% too large on average, and gave moments to 13 of 22 that have no magnetic order. Its competing phases and elements may have used any of our builds. Put on one zero, their energies agreed within 0.13 meV per atom in nine of ten, but about one magnetic run in fifty ended in another state."}, "notes": ["The moments are spins alone, and a site's is that within a sphere whose radius is about 0.4 of its atom's shortest bond.", "A label such as Fe1 counts that element's sites, in the structure's order.", "r²SCAN puts the magnetic metals Cr, Fe and Co too low in energy beside many of their compounds, so one that has been made can seem unstable, most of all where that element is among its competing phases.", "Plain r²SCAN's moments in the antiferromagnetic metals that we tested were about right where the measured ones are large, but 1 to 2 μB too high where those are about 2 μB or less. Plain r²SCAN also gives moments, small or large, to many metals that have no magnetic order."], "caution": "Some of these results are doubtful; see the notes after them.", "structure": {"cell": {"a": 3.775, "c": 18.855}, "sites": [["Fe", "2g", 0, 0, 0.1985], ["Fe", "2g", 0, 0, 0.3999], ["Rh", "1c", 0.5, 0.5, 0], ["Rh", "2e", 0, 0.5, 0.5], ["Rh", "2h", 0.5, 0.5, 0.2002], ["Rh", "2h", 0.5, 0.5, 0.3995], ["Rh", "4i", 0, 0.5, 0.1002], ["Rh", "4i", 0, 0.5, 0.2997], ["Cu", "1a", 0, 0, 0]], "relaxed_in": "r²SCAN", "starting_structure": "a calculated one from the Alexandria database"}, "values": {"magnetic_order": "antiferromagnetic", "kind_of_order_is_decided_in_this_method": false, "net_moment_μB_per_formula_unit": 0.0, "site_moments_μB": {"Fe1": [3.36, -3.36], "Fe2": [3.37, -3.37], "Rh2": [0.42, -0.42], "Rh3": [0.29, -0.29], "Rh4": [0.3, -0.3], "Rh5": [0.34, -0.34]}, "list_of_orders": [{"order": "the ground state's order (spins opposed in none of the Fe2–Fe2 pairs at 3.78 Å, all of the Fe1–Fe2 pairs at 3.79 Å and all of the Fe1–Fe1 pairs at 7.51 Å)", "energy_meV_per_magnetic_atom": -12.3}, {"order": "spins opposed in none of the Fe2–Fe2 pairs at 3.78 Å, all of the Fe1–Fe2 pairs at 3.79 Å and none of the Fe1–Fe1 pairs at 7.51 Å", "energy_meV_per_magnetic_atom": -9.8}, {"order": "spins opposed in 1/5 of the Fe2–Fe2 pairs at 3.78 Å, none of the Fe1–Fe2 pairs at 3.79 Å and none of the Fe1–Fe1 pairs at 7.51 Å", "energy_meV_per_magnetic_atom": -8.1}, {"order": "parallel spins", "energy_meV_per_magnetic_atom": 0}, {"order": "spins opposed in all of the Fe2–Fe2 pairs at 3.78 Å, none of the Fe1–Fe2 pairs at 3.79 Å and all of the Fe1–Fe1 pairs at 7.51 Å", "energy_meV_per_magnetic_atom": 128}]}, "ground_state": {"method": "r²SCAN", "program": "dft", "energy_above_hull_meV_per_atom": 40}, "notes_on_the_results": {"notes": ["By their coarse meshes of k-points, the list's energies can be several meV off.", "The magnetic order is undecided, since the lowest states are too close to rank with confidence. One of them has a net moment of 0.9 μB per formula unit, and the values are for another. Spins are parallel out to 3.78 Å, and opposed in all of the Fe1–Fe2 pairs at 3.80 Å and in none of the Fe1–Fe1 pairs at 5.34 Å.", "This is the lowest state found from 28 collinear starts. The list's distances and energies, per Fe, are from rougher runs with fewer k-points, on the structure relaxed from parallel spins. With the two compared states relaxed and with the full k-points, this state lies 14.9 meV per Fe below parallel spins. The list leaves out further states, from −4.7 up."]}}